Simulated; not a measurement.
{"formula": "Mg4Ta2O9", "space_group": "P-3c1", "property": "a calculation that gave no result", "of": "the optical frequencies, with the atoms that move in each", "method": {"name": "lattice dynamics at Γ, starting from the crystal as relaxed in vdW-DF2", "program": "VASP 6.6.1", "in_general": "The harmonic frequencies at the zone centre of the primitive cell are calculated in the ground state's own method and magnetic order, for a metal or an insulator. They leave out the longitudinal shift, anharmonicity and the rest of the zone, so they can't show that a crystal is stable. Against 15 or more crystals' measurements, r²SCAN's and HSE06's highest frequency was typically 2 or 3% off, more if soft. Our DFT code gives the force constants, or VASP the forces on displaced atoms, from which our own scripts take them. The scripts impose the crystal's symmetry and the acoustic sum rule, and find the modes."}, "notes": ["Its times may leave out other runs that it had begun."], "structure": {"cell": {"a": 5.254, "c": 14.358}, "sites": [["Mg", "4d", "1/3", "2/3", 0.0162], ["Mg", "4d", "1/3", "2/3", 0.3079], ["Ta", "4c", 0, 0, 0.1423], ["O", "6f", 0.29, 0, 0.25], ["O", "12g", 0.0276, 0.3457, 0.9157]], "relaxed_in": "vdW-DF2", "starting_structure": "a measured one from the Crystallography Open Database"}, "notes_on_the_results": {"notes": ["VASP's energy converged, but its forces still moved by over 0.0005 eV/Å between restarts, which our script counted as an unconverged SCF. That test of ours is probably too strict here."]}, "run_times": {"this_calculation": ["VASP, vdW-DF2 forces in one displaced cell for Γ phonons, 3 runs (30 atoms, 36 k-points): 12 to 16 min each on 16 vCPUs, summing to 40 min.", "VASP, vdW-DF2 forces in one displaced cell for Γ phonons, with its SCF unconverged (30 atoms, 36 k-points): 16 min on 16 vCPUs (AMD EPYC).", "Together these used 15 vCPU-hours."]}}